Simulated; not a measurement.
{"formula": "KLiIn2I8", "space_group": "P-3", "property": "relaxed structure and formation energy", "method": {"name": "r²SCAN+rVV10", "program": "our DFT code"}, "notes": ["A learned potential took the relaxation's first steps, and DFT finished it. No distortion of lower symmetry was looked for, except any that an order of spins or orbitals brings, so the crystal may be unstable against one.", "The values with spin–orbit coupling rest on a further run, with no atom moved. All the others leave it out. In our tests on six compounds, our DFT code and VASP differed by 0.01 eV per atom on average in the coupling's effect on the formation energy.", "The hull is built from a list of measured and predicted phases of these elements, in the same method. Most of those were relaxed by a learned potential and then loosely by DFT, which in a few left the potential's cell as it was.", "A label such as I1 counts that element's sites, in the structure's order.", "The formation energy is relative to bcc K, bcc Li, fcc In and solid I₂.", "Our list of phases has no other structure of this formula, so none was compared.", "The gap of a halide in r²SCAN+rVV10 is typically 25 to 35% too narrow, by our tests.", "With spin–orbit coupling a gap in r²SCAN+rVV10 is usually too narrow, so it needn't be nearer the real one than the gap without."], "structure": {"cell": {"a": 7.369, "c": 10.396}, "sites": [["K", "1a", 0, 0, 0], ["Li", "1b", 0, 0, 0.5], ["In", "2d", "1/3", "2/3", 0.2564], ["I", "2d", "1/3", "2/3", 0.9942], ["I", "6g", 0.0227, 0.332, 0.6697]], "relaxed_in": "r²SCAN+rVV10", "before_relaxation": {"source": "a calculated one from the Alexandria database", "space_group": "P-3", "cell": {"a": 7.608, "c": 10.683}, "sites": [["K", "1a", 0, 0, 0], ["Li", "1b", 0, 0, 0.5], ["In", "2d", "1/3", "2/3", 0.2559], ["I", "2d", "1/3", "2/3", 0.9974], ["I", "6g", 0.0087, 0.318, 0.6728]]}}, "values": {"formation_energy_eV_per_atom": -0.909, "energy_above_hull_meV_per_atom": 23, "cohesive_energy_eV_per_atom": 2.53, "band_gap_eV": 2.79, "gap_is_direct": false, "least_direct_gap_eV": 2.82, "density_g_per_cm3": 4.39, "volume_Å3_per_atom": 40.74, "magnetic_order": "none", "formation_energy_with_spin_orbit_eV_per_atom": -0.898, "band_gap_with_spin_orbit_eV": 2.55, "least_direct_gap_with_spin_orbit_eV": 2.55, "dimensions_of_bonding": 3, "is_polar": false, "nearest_neighbours_Å": {"In–I": 2.73, "Li–I": 2.95, "K–I": 4.17}, "neighbours": {"K": "12 I (6 at 4.17 and 6 at 4.25 Å) [KI₁₂ cuboctahedron]", "Li": "6 I at 2.95 Å [LiI₆ octahedron]", "In": "4 I (1 at 2.73 and 3 at 2.74 Å) [InI₄ tetrahedron, angles 106 to 112°]", "I1": "1 In at 2.73 Å and 3 K at 4.25 Å", "I2": "1 In at 2.74 Å, 1 Li at 2.95 Å and 1 K at 4.17 Å"}, "lowest_mixture_of_other_formulas": [{"formula": "KInI4", "space_group": "Pnna", "share_of_atoms": 0.5, "formation_energy_eV_per_atom": -1.0, "structure_is_by_analogy": true}, {"formula": "LiInI4", "space_group": "P2_1/c", "share_of_atoms": 0.5, "formation_energy_eV_per_atom": -0.865, "structure_is_from": "the Materials Project"}], "energy_above_that_mixture_meV_per_atom": 23}, "notes_on_the_results": {"notes": ["Through its 6 I, Li shares corners with 6 In. Through its 4 I, In shares corners with 3 Li. That count leaves out K.", "No moments survive from a start with parallel spins.", "The band gap is indirect, from M to Γ. The least direct gap lies at a point near k = (0.33, 0.33, 0.33). Here k is in the reciprocal axes of the conventional cell."], "on_the_method": {"known_error": "On compounds with a large volume per atom in our tests, it missed measured formation enthalpies by 0.06 eV per atom and volumes by 1.7% on average. Its competing phases and elements may have used any of our builds. Put on one zero, their energies agreed within 0.13 meV per atom in nine of ten, but about one magnetic run in fifty ended in another state."}}, "run_times": {"relaxation_and_ground_state": ["The learned potential PET-MAD, first guess at the structure, which DFT may not use (12 atoms): 9 s on 4 vCPUs (AMD EPYC).", "Our DFT code, r²SCAN+rVV10 single point, 2 runs (12 atoms, 18 k-points): 11 s and 31 s (spin-polarised) on 4 vCPUs (Intel Xeon).", "Our DFT code, r²SCAN+rVV10 relaxation, 2 runs (12 atoms): 7 s (18 k-points, 6 steps) and 8 s (81 k-points, 2 steps) on 16 vCPUs (Intel Xeon).", "Our DFT code, r²SCAN+rVV10 single point with band energies, 2 runs (12 atoms, 18 k-points): 10 s (bands at 44 k-points) and 11 s (bands at 49 k-points) on 16 vCPUs (Intel Xeon).", "Our DFT code, r²SCAN+rVV10+SOC single point with band energies, 2 runs (12 atoms, 18 k-points): 14 s (bands at 7 k-points) and 15 s (with a search for the band edges over many further k-points) on 16 vCPUs (Intel Xeon).", "Together these used 21 vCPU-minutes."]}}